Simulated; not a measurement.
{"formula": "Na4Zr2Ge3O12", "space_group": "R-3c", "property": "relaxed structure and formation energy", "method": {"name": "r²SCAN", "program": "dft", "known_error": "On oxides and halides in our tests, it missed measured formation enthalpies by 0.07 eV per atom and volumes by 1% on average. Its competing phases and elements may have used any of our builds. Put on one zero, their energies agreed within 0.13 meV per atom in nine of ten, but about one magnetic run in fifty ended in another state."}, "notes": ["DFT took every step of the relaxation. No distortion of lower symmetry was looked for, except any that an order of spins or orbitals brings, so the crystal may be unstable against one.", "The hull is built from a list of measured and predicted phases of these elements, in the same method. Most of those were relaxed by a learned potential and then loosely by DFT, which in a few left the potential's cell as it was.", "In our tests the cohesive energies of 22 transition metals missed by 0.4 eV per atom on average, and a compound carries its elements' errors in proportion.", "A label such as Na1 counts that element's sites, in the structure's order.", "The formation energy is relative to bcc Na, ω-Zr (lower in r²SCAN than its usual form), diamond Ge and O₂ molecules.", "The gap in r²SCAN is typically 20 to 30% too narrow, by our tests."], "structure": {"cell": {"a": 9.502, "c": 22.302}, "sites": [["Na", "6b", 0, 0, 0], ["Na", "18e", 0.3794, 0, 0.25], ["Zr", "12c", 0, 0, 0.1438], ["Ge", "18e", 0.7044, 0, 0.25], ["O", "36f", 0.0141, 0.1962, 0.6864], ["O", "36f", 0.0182, 0.1784, 0.4192]], "relaxed_in": "r²SCAN", "before_relaxation": {"source": "a calculated one from the Materials Project", "space_group": "R-3", "cell": {"a": 9.605, "c": 22.723}, "sites": [["Na", "3a", 0, 0, 0], ["Na", "3b", 0, 0, 0.5], ["Na", "18f", 0.0024, 0.3792, 0.2478], ["Zr", "6c", 0, 0, 0.1445], ["Zr", "6c", 0, 0, 0.3558], ["Ge", "18f", 0.0001, 0.7052, 0.2503], ["O", "18f", 0.0122, 0.1951, 0.6864], ["O", "18f", 0.0136, 0.1767, 0.4189], ["O", "18f", 0.0213, 0.8226, 0.1874], ["O", "18f", 0.0263, 0.8441, 0.9182]]}}, "values": {"formation_energy_eV_per_atom": -2.438, "energy_above_hull_meV_per_atom": 14, "cohesive_energy_eV_per_atom": 5.36, "band_gap_eV": 4.52, "gap_is_direct": true, "least_direct_gap_eV": 4.52, "density_g_per_cm3": 3.91, "volume_Å3_per_atom": 13.84, "magnetic_order": "none", "dimensions_of_bonding": 3, "is_polar": false, "nearest_neighbours_Å": {"Ge–O": 1.75, "Zr–O": 2.04, "Na–O": 2.42}, "neighbours": {"Na1": "6 O at 2.42 Å", "Na2": "6 O (2 at 2.52, 2 at 2.58 and 2 at 2.63 Å)", "Zr": "6 O (3 at 2.04 and 3 at 2.14 Å) [ZrO₆ octahedron, angles 82 to 100°]", "Ge": "4 O at 1.75 Å [GeO₄ tetrahedron, angles 105 to 115°]", "O1": "1 Ge at 1.75 Å, 1 Zr at 2.04 Å (Ge–O–Zr 152°) and 1 Na at 2.58 Å", "O2": "1 Ge at 1.75 Å, 1 Zr at 2.14 Å (Ge–O–Zr 137°) and 3 Na (1 at 2.42, 1 at 2.52 and 1 at 2.63 Å)"}, "shortest_distances_of_other_pairs_Å": {"Na–Ge": 3.09, "Na–Zr": 3.21, "Na–Na": 3.51, "Zr–Ge": 3.62}, "lowest_mixture_of_other_formulas": [{"formula": "Na2ZrGe2O7", "space_group": "P-1", "share_of_atoms": 0.571, "formation_energy_eV_per_atom": -2.381, "structure_is_from": "the Materials Project"}, {"formula": "Na2GeO3", "space_group": "Cmc2_1", "share_of_atoms": 0.286, "formation_energy_eV_per_atom": -1.948, "structure_is_from": "the Materials Project"}, {"formula": "ZrO2", "space_group": "P2_1/c", "share_of_atoms": 0.143, "formation_energy_eV_per_atom": -3.742, "structure_is_from": "the Materials Project"}], "energy_above_that_mixture_meV_per_atom": 14}, "measured": ["Measured on Na4Zr2Ge3O12 (R-3): volume 13.77 Å³/atom (diffraction)."], "notes_on_the_results": {"notes": ["The crystal's relaxation began in space group R-3 with 42 atoms in the primitive cell, and ended within 0.03 Å of the higher symmetry of space group R-3c.", "Through its 6 O, Na1 shares faces with 2 Zr, edges with 6 Na, and corners with 6 Ge. Through its 6 O, Na2 shares faces with 2 Zr, edges with 2 Na and 1 Ge, and corners with 4 Na (Na–O–Na 174°) and 4 Ge. Through its 6 O, Zr shares faces with 4 Na, and corners with 6 Ge. Through its 4 O, Ge shares an edge with 1 Na, and corners with 6 Na and 4 Zr.", "Another structure of this formula, one from the Materials Project in space group R-3, is level with the crystal, and has nearly the same volume.", "No moments survive from a start with parallel spins.", "The band gap is direct, at Γ."]}, "run_times": {"relaxation_and_ground_state": ["The learned potential PET-MAD, first guess at the structure, which DFT may not use (42 atoms): 21 s on 4 vCPUs (Intel Xeon).", "r²SCAN single point, 3 runs (42 atoms): from 10 s (16 k-points, spin-polarised) to 12 s (4×4×4 k-mesh) on 16 vCPUs (AMD EPYC), summing to 32 s.", "r²SCAN relaxation, 4 runs (42 atoms): from 14 s (16 k-points, 6 steps) to 19 s (16 k-points, 9 steps) on 16 vCPUs (AMD EPYC), summing to 63 s.", "r²SCAN single point with band energies (42 atoms, 16 k-points, bands at 38 k-points): 19 s on 16 vCPUs (AMD EPYC).", "r²SCAN single point with band energies (42 atoms, 16 k-points, bands at 3 k-points): 18 s on 4 vCPUs (AMD EPYC).", "Together these used 33 vCPU-minutes."]}}